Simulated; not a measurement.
{"formula": "LiI", "space_group": "Fm-3m", "property": "relaxed structure and ground state", "method": {"name": "LDA", "program": "dft", "in_general": "The crystal is relaxed with density functional theory in a plane-wave PAW code, using LDA, the local density approximation, with spin. DFT starts from a learned potential's guess (PET-MAD or PET-OMat) where that lies near the starting structure, and from the starting structure too where the guess goes far. A few collinear magnetic orders are tried wherever a moment survives, and the relaxation keeps the starting symmetry unless such an order lowers it. All this is at 0 K, for perfectly ordered crystals, without zero-point energy, spin–orbit coupling, a Hubbard U or long-range dispersion forces.", "caveats": ["Spin–orbit coupling, which is left out, may narrow this gap. In our tests on 207 iodides, pooled over methods from PBE and r²SCAN to hybrids and G₀W₀, it took 0.2 eV off the gap in the median, and up to 0.5.", "Its PAW files were made for PBE, and in tests two programs' LDA formation energies typically differed by 0.01 eV per atom, and by 0.02 in oxides."]}, "values": {"volume_Å3_per_atom": 24.48, "density_g_per_cm3": 4.54, "formation_energy_eV_per_atom": -1.247, "band_gap_eV": 4.29, "least_direct_gap_eV": 4.5, "magnetic_order": "none"}, "structure": {"cell": {"a": 5.807}, "sites": [["Li", "4a", 0, 0, 0], ["I", "4b", 0.5, 0.5, 0.5]], "relaxed_in": "LDA", "starting_structure": "a measured one from the Crystallography Open Database", "before_relaxation": {"space_group": "Fm-3m", "cell": {"a": 6}, "sites": [["Li", "4a", 0, 0, 0], ["I", "4b", 0.5, 0.5, 0.5]]}}, "measured": ["Measured at an unlisted temperature: a = 6.000 Å (Wyckoff, Crystal Structures, volume 1, 1963; COD 9008669). The relaxed volume is 9.3% smaller."], "notes_on_the_results": {"notes": ["Relaxed LiI: space group Fm-3m, 2 atoms in the primitive cell, 24.48 Å³ per atom, 4.54 g/cm³", "Neighbours: Li has 6 I at 2.90 Å [LiI₆ octahedron]. I has 6 Li at 2.90 Å.", "Formation energy: −1.247 eV per atom, from bcc Li (space group Im-3m) and solid I₂ (space group Cmce).", "Magnetism: no moments survive from a start with parallel spins.", "Band gap (LDA): 4.29 eV, indirect, from a point near k = (0.18, 0.18, 0) to X. The least direct gap is 4.50 eV, at Γ. Spin–orbit coupling, which is left out, may narrow this gap. In our tests on 207 iodides, pooled over methods from PBE and r²SCAN to hybrids and G₀W₀, it took 0.2 eV off the gap in the median, and up to 0.5. Here k is in the reciprocal axes of the conventional cell."]}, "run_times": {"this_calculation": ["LDA single point, 2 runs (2 atoms): 1 s (9×9×9 k-mesh) and 4 s (6×6×6 k-mesh, spin-polarised) on 4 vCPUs (Intel Xeon).", "LDA relaxation (2 atoms, 6×6×6 k-mesh, 4 steps): 6 s on 4 vCPUs (Intel Xeon).", "LDA single point with band energies, 3 runs (2 atoms, 6×6×6 k-mesh): from 1 s (bands at 47 k-points) to 1 s (bands at 12 k-points) on 4 vCPUs (Intel Xeon), summing to 3 s.", "Together these used 56 vCPU-seconds."]}}